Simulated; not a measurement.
{"formula": "CuNiFe4O8", "space_group": "C2/m", "property": "orbital make-up of the electronic states", "method": {"name": "r²SCAN+U (U = 3 eV on Cu, 2.4 eV on Ni and 2.5 eV on Fe), with Löwdin's projections of the states", "program": "our DFT code", "known_error": "In our tests on eleven compounds of Cr to Ni, VASP's U, which acts on other orbitals than our DFT code's, gave the d states 1 to 9 points more of the valence edge, in one made the lowest empty state another band's, and moved the d states' centre up by up to 0.4 eV and the anion's p down by up to 0.6 in the five where those were compared, while another choice of orbitals often changes a share by 10 to 60% of itself."}, "notes": ["Our DFT code projects the states on free atoms' orbitals, made orthogonal by Löwdin's method, and our own script averages over energy, so counts and shares are approximate.", "A shell's centre is the mean energy of the middle 80% of its filled states, over all its element's atoms, and its marks are the means around their 10% and 90% points. Its count includes its share of the bonds, so a formally empty shell has one too.", "What a shell has below the lowest energy that is counted, as in the 2s bands of N, O and F, is left out, so its count can be short.", "Energies are from the valence-band top, and states are counted down to −12 eV. A shell may have gaps between its marks, so its centre is a mean and needn't be a level. Weight in a distant band can pull a mark far out, and the centre too.", "The U lowers the filled states of the shell that it acts on and raises the empty ones, so these figures depend on its size.", "The shares of the highest filled and the lowest empty state are means over any states that are degenerate with them. Those within 0.3 eV can differ, since a flatter band nearby can outweigh that state.", "The rest of the states lies in shells that aren't named, such as most elements' outer s, or in no orbital, as between the atoms. Most metals' empty p shells aren't projected on, so their neighbours' counts and shares take in part of that weight.", "The remaining notes are on the crystal's structure and ground state.", "In our tests on ten oxides and oxychlorides of divalent Cu, the gap in r²SCAN with a U missed measured ones by 0.4 eV on average, and was from 1.0 too narrow to 0.4 too wide.", "r²SCAN+U can choose the wrong magnetic order, or give one to a crystal that really has none.", "Where Cu is beyond divalent, the gap and the moments can be false: r²SCAN with a U gave both to LaCuO₃, whose films are paramagnetic metals (Wang et al., arXiv:2504.07369, 2025)."], "caution": "The crystal's structure or ground state is in some doubt; see the notes after the results.", "structure": {"cell": {"a": 10.39, "b": 5.876, "c": 5.844, "beta": 124.63}, "sites": [["Cu", "2a", 0, 0, 0], ["Ni", "2c", 0, 0, 0.5], ["Fe", "4e", 0.25, 0.25, 0], ["Fe", "4i", 0.384, 0, 0.6384], ["O", "4i", 0.2455, 0, 0.755], ["O", "4i", 0.2685, 0, 0.2495], ["O", "8j", 0.0121, 0.2363, 0.7708]], "relaxed_in": "r²SCAN+U (U = 3 eV on Cu, 2.4 eV on Ni and 2.5 eV on Fe)", "starting_structure": "a calculated one from the Materials Project"}, "values": {"filled_shells": {"Cu 3d": {"electrons_per_atom": 9.2, "centre_eV": -3.61, "lower_mark_eV": -5.9, "upper_mark_eV": -1.4}, "Ni 3d": {"electrons_per_atom": 8.2, "centre_eV": -2.9, "lower_mark_eV": -5.6, "upper_mark_eV": -1.2}, "Fe 3d": {"electrons_per_atom": 5.7, "centre_eV": -6.04, "lower_mark_eV": -7.5, "upper_mark_eV": -2.2}, "O 2p": {"electrons_per_atom": 5.2, "centre_eV": -3.57, "lower_mark_eV": -6.6, "upper_mark_eV": -1.2}}, "shares_within_0.3_eV_of_the_valence_band_top_percent": {"O 2p": 59, "Cu 3d": 27, "Ni 3d": 6, "Fe 3d": 6, "the rest": 3}, "shares_within_0.3_eV_of_the_conduction_band_bottom_percent": {"Fe 3d": 60, "Cu 3d": 26, "O 2p": 11, "the rest": 3}, "shares_of_the_highest_filled_state_percent": {"O 2p": 57, "Cu 3d": 28, "Fe 3d": 7, "Ni 3d": 5, "the rest": 3}, "shares_of_the_lowest_empty_state_percent": {"Fe 3d": 94, "O 2p": 3, "the rest": 3}, "other_spins_edge_below_the_valence_band_top_eV": 0.13, "other_spins_edge_above_the_conduction_band_bottom_eV": 0.65, "top_and_bottom_have_opposite_spins": false}, "ground_state": {"method": "r²SCAN+U", "program": "our DFT code", "energy_above_hull_meV_per_atom": 15, "magnetic_order": "ferrimagnetic"}, "notes_on_the_results": {"notes": ["The remaining notes are on the crystal's structure and ground state.", "The electrons with a U may settle in several states, and this is the lowest that a search found in this cell."]}, "run_times": {"this_property": ["Our DFT code, r²SCAN+U single point with density of states (14 atoms, 180 k-points, 2,028-point k-mesh for the density of states, spin-polarised): 79 s on 16 vCPUs (AMD EPYC)."]}}